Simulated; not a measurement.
{"formula": "Sr4SbPO", "space_group": "I4mm", "property": "orbital make-up of the electronic states", "method": {"name": "r²SCAN+rVV10, with Löwdin's projections of the states", "program": "our DFT code", "known_error": "In our tests on 61 crystals, our DFT code and VASP agreed within 0.05 eV on a centre and 1 point on a share nine times in ten, but another choice of orbitals often changes a share by 10 to 60% of itself, and typically moves a centre by 0.1 eV, or by 0.3 for an early metal's d and 0.7 for a metal's p."}, "notes": ["Our DFT code projects the states on free atoms' orbitals, made orthogonal by Löwdin's method, and our own script averages over energy, so counts and shares are approximate.", "A shell's centre is the mean energy of the middle 80% of its filled states, over all its element's atoms, and its marks are the means around their 10% and 90% points. Its count includes its share of the bonds, so a formally empty shell has one too.", "What a shell has below the lowest energy that is counted, as in the 2s bands of N, O and F, is left out, so its count can be short.", "Energies are from the valence-band top, and states are counted down to −12 eV, or −17 for Sb 5s. A shell may have gaps between its marks, so its centre is a mean and needn't be a level. Weight in a distant band can pull a mark far out, and the centre too.", "The shares of the highest filled and the lowest empty state are means over any states that are degenerate with them. Those within 0.3 eV can differ, since a flatter band nearby can outweigh that state.", "The rest of the states lies in shells that aren't named, such as most elements' outer s, or in no orbital, as between the atoms. Most metals' empty p shells aren't projected on, so their neighbours' counts and shares take in part of that weight.", "The empty d shell of Sr is projected on for the shares, and not for the counts.", "The d shell of Sr is wide enough to take in part of the neighbours' states, so its weight in the filled states can be too high.", "These states are calculated without spin–orbit coupling, which would split Sb 5p.", "The remaining notes are on the crystal's structure and ground state.", "The gap in r²SCAN+rVV10 is typically 20 to 30% too narrow, by our tests.", "With spin–orbit coupling a gap in r²SCAN+rVV10 is usually too narrow, so it needn't be nearer the real one than the gap without."], "structure": {"cell": {"a": 4.847, "c": 16.954}, "sites": [["Sr", "2a", 0, 0, 0], ["Sr", "2a", 0, 0, 0.3536], ["Sr", "4b", 0, 0.5, 0.1599], ["Sb", "2a", 0, 0, 0.8045], ["P", "2a", 0, 0, 0.5336], ["O", "2a", 0, 0, 0.1452]], "relaxed_in": "r²SCAN+rVV10", "starting_structure": "a calculated one from the Open Quantum Materials Database"}, "values": {"filled_shells": {"Sb 5s": {"electrons_per_atom": 1.8, "centre_eV": -7.92, "lower_mark_eV": -8.1, "upper_mark_eV": -7.7}, "Sb 5p": {"electrons_per_atom": 5.0, "centre_eV": -1.04, "lower_mark_eV": -1.9, "upper_mark_eV": -0.4}, "P 3p": {"electrons_per_atom": 4.9, "centre_eV": -0.99, "lower_mark_eV": -1.8, "upper_mark_eV": -0.5}, "O 2p": {"electrons_per_atom": 5.4, "centre_eV": -3.05, "lower_mark_eV": -3.6, "upper_mark_eV": -2.3}}, "shares_within_0.3_eV_of_the_valence_band_top_percent": {"Sb 5p": 51, "P 3p": 29, "Sr 4d": 15, "O 2p": 1, "the rest": 3}, "shares_within_0.3_eV_of_the_conduction_band_bottom_percent": {"Sr 4d": 90, "Sb 5p": 2, "P 3p": 2, "the rest": 5}, "shares_of_the_highest_filled_state_percent": {"Sb 5p": 53, "P 3p": 31, "Sr 4d": 12, "O 2p": 1, "the rest": 2}, "shares_of_the_lowest_empty_state_percent": {"Sr 4d": 95, "the rest": 5}}, "ground_state": {"method": "r²SCAN+rVV10", "program": "our DFT code", "energy_above_hull_meV_per_atom": 2, "magnetic_order": "none"}, "run_times": {"this_property": ["Our DFT code, r²SCAN+rVV10 single point with density of states, 2 runs (7 atoms, 6×6×6 k-mesh, 12×12×12 k-mesh for the density of states): 22 s each on 16 vCPUs (AMD EPYC).", "Of these, the runs added for the analysis of the shells (methods run: r²SCAN+rVV10) used 5.9 vCPU-minutes.", "Of these, the runs added for the analysis of the band edges (methods run: r²SCAN+rVV10) used 5.9 vCPU-minutes.", "A calculation may also rest on runs that weren't added for it."]}}